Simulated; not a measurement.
{"formula": "Mo2Rh5Pt5", "space_group": "C2/m", "property": "orbital make-up of the electronic states", "method": {"name": "r²SCAN, with Löwdin's projections of the states", "program": "our DFT code", "known_error": "In our tests on 61 crystals, our DFT code and VASP agreed within 0.05 eV on a centre and 1 point on a share nine times in ten, but another choice of orbitals often changes a share by 10 to 60% of itself, and typically moves a centre by 0.1 eV, or by 0.3 for an early metal's d and 0.7 for a metal's p."}, "notes": ["Our DFT code projects the states on free atoms' orbitals, made orthogonal by Löwdin's method, and our own script averages over energy, so counts and shares are approximate.", "A shell's centre is the mean energy of the middle 80% of its filled states, over all its element's atoms, and its marks are the means around their 10% and 90% points. Its count includes its share of the bonds, so a formally empty shell has one too.", "Energies are from the Fermi level, and states are counted down to −12 eV, or −17 for Mo 4d. A shell may have gaps between its marks, so its centre is a mean and needn't be a level. Weight in a distant band can pull a mark far out, and the centre too.", "Densities of states are of both spins, and are converged to about 5%, except beside narrow peaks and in dips. Those at the Fermi level are averaged over about 0.1 eV, so beside a steep edge they take in its tail.", "The rest of the states lies in shells that aren't named, such as most elements' outer s, or in no orbital, as between the atoms. Most metals' empty p shells aren't projected on, so their neighbours' counts and shares take in part of that weight.", "These states are calculated without spin–orbit coupling, which would split Pt 5d."], "structure": {"cell": {"a": 11.677, "b": 3.841, "c": 8.722, "beta": 116.57}, "sites": [["Mo", "4i", 0.4143, 0, 0.7421], ["Rh", "2a", 0, 0, 0], ["Rh", "4i", 0.0745, 0, 0.7496], ["Rh", "4i", 0.1666, 0, 0.4952], ["Pt", "2d", 0, 0.5, 0.5], ["Pt", "4i", 0.2444, 0, 0.2482], ["Pt", "4i", 0.3389, 0, 0.0039]], "relaxed_in": "r²SCAN", "starting_structure": "a calculated one from the Alexandria database"}, "values": {"filled_shells": {"Mo 4d": {"electrons_per_atom": 5.0, "centre_eV": -3.49, "lower_mark_eV": -6.2, "upper_mark_eV": -0.8}, "Rh 4d": {"electrons_per_atom": 8.2, "centre_eV": -3.06, "lower_mark_eV": -5.8, "upper_mark_eV": -0.8}, "Pt 5d": {"electrons_per_atom": 8.8, "centre_eV": -3.92, "lower_mark_eV": -6.2, "upper_mark_eV": -1.2}}, "states_at_the_fermi_level_per_eV_per_atom": 0.74, "mean_states_per_eV_per_atom_in_ranges_from_the_fermi_level": {"−1.5 to 0 eV": 0.99, "−0.3 to 0 eV": 0.75, "0 to 0.3 eV": 0.87, "0 to 1.5 eV": 0.96}, "shares_at_the_fermi_level_percent": {"Rh 4d": 47, "Pt 5d": 32, "Mo 4d": 13, "the rest": 8}, "states_at_the_fermi_level_per_eV_per_atom_of_its_element": {"Mo 4d": 0.59, "Rh 4d": 0.83, "Pt 5d": 0.57}}, "ground_state": {"method": "r²SCAN", "program": "our DFT code", "energy_above_hull_meV_per_atom": 0, "magnetic_order": "none"}, "notes_on_the_results": {"notes": ["Within 1.5 eV of the Fermi level the density of states, per eV and atom and averaged over about 0.1 eV, is highest (1.24) at the lower end of that range. Within 1.5 eV of the Fermi level it is lowest (0.74) at the Fermi level."]}, "run_times": {"this_property": ["Our DFT code, r²SCAN single point with density of states (12 atoms, 10×10×10 k-mesh, 19×19×19 k-mesh for the density of states): 7.3 min on 16 vCPUs (AMD EPYC)."]}}